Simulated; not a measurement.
{"formula": "YAg3Sc2S6", "space_group": "C2/m", "property": "orbital make-up of the electronic states", "method": {"name": "r²SCAN, with Löwdin's projections of the states", "program": "our DFT code", "known_error": "In our tests on 61 crystals, our DFT code and VASP agreed within 0.05 eV on a centre and 1 point on a share nine times in ten, but another choice of orbitals often changes a share by 10 to 60% of itself, and typically moves a centre by 0.1 eV, or by 0.3 for an early metal's d and 0.7 for a metal's p."}, "notes": ["Our DFT code projects the states on free atoms' orbitals, made orthogonal by Löwdin's method, and our own script averages over energy, so counts and shares are approximate.", "A shell's centre is the mean energy of the middle 80% of its filled states, over all its element's atoms, and its marks are the means around their 10% and 90% points. Its count includes its share of the bonds, so a formally empty shell has one too.", "The shares of the highest filled and the lowest empty state are means over any states that are degenerate with them. Those within 0.3 eV can differ, since a flatter band nearby can outweigh that state.", "The rest of the states lies in shells that aren't named, such as most elements' outer s, or in no orbital, as between the atoms. Most metals' empty p shells aren't projected on, so their neighbours' counts and shares take in part of that weight.", "The d shells of Y and Sc are wide enough to take in part of the neighbours' states, so their weight in the filled states can be too high.", "The remaining notes are on the crystal's structure and ground state.", "r²SCAN puts Cu's and Ag's filled d levels too high, so such a compound's gap is typically 0.6 to 1.1 eV too narrow, and can close."], "values": {"filled_shells": {"Ag 4d": {"electrons_per_atom": 9.8, "centre_eV": -3.23, "lower_mark_eV": -4.5, "upper_mark_eV": -1.5}, "Y 4d": {"electrons_per_atom": 1.8, "centre_eV": null, "lower_mark_eV": null, "upper_mark_eV": -1.3}, "Sc 3d": {"electrons_per_atom": 1.6, "centre_eV": null, "lower_mark_eV": null, "upper_mark_eV": -1.1}, "S 3p": {"electrons_per_atom": 4.9, "centre_eV": -2.59, "lower_mark_eV": -4.6, "upper_mark_eV": -0.8}}, "shares_within_0.3_eV_of_the_valence_band_top_percent": {"S 3p": 70, "Ag 4d": 21, "Sc 3d": 2, "Y 4d": 1, "the rest": 6}, "shares_within_0.3_eV_of_the_conduction_band_bottom_percent": {"Sc 3d": 70, "Y 4d": 9, "S 3p": 8, "Ag 4d": 1, "the rest": 12}, "shares_of_the_highest_filled_state_percent": {"S 3p": 70, "Ag 4d": 21, "Sc 3d": 2, "the rest": 7}, "shares_of_the_lowest_empty_state_percent": {"Sc 3d": 64, "Y 4d": 16, "S 3p": 6, "Ag 4d": 2, "the rest": 12}}, "structure": {"cell": {"a": 15.449, "b": 3.847, "c": 9.164, "beta": 107.83}, "sites": [["Ag", "2a", 0, 0, 0], ["Ag", "4i", 0.3257, 0, 0.5852], ["Y", "2c", 0, 0, 0.5], ["Sc", "4i", 0.3317, 0, 0.1579], ["S", "4i", 0.1603, 0, 0.0236], ["S", "4i", 0.1827, 0, 0.652], ["S", "4i", 0.4934, 0, 0.7072]], "relaxed_in": "r²SCAN", "starting_structure": "a calculated one from the Alexandria database"}, "ground_state": {"method": "r²SCAN", "program": "our DFT code", "energy_above_hull_meV_per_atom": 31, "magnetic_order": "none"}, "notes_on_the_results": {"notes": ["Part of Y 4d lies far down, among the s bands, which pull its lower mark down to −12.2 eV, and can pull its centre too, which comes out at −3.82 eV, so neither is given as a value.", "Part of Sc 3d lies far down, among the s bands, which pull its lower mark down to −9.3 eV, and can pull its centre too, which comes out at −2.95 eV, so neither is given as a value.", "Energies are from the valence-band top, and states are counted down to −12 eV, or −17 for Y 4d, Sc 3d and S 3p. A shell may have gaps between its marks, so its centre is a mean and needn't be a level. Weight in a distant band can pull a mark far out, and the centre too."]}, "run_times": {"this_property": ["Our DFT code, r²SCAN single point with density of states (12 atoms, 147 k-points, 1,575-point k-mesh for the density of states): 43 s on 16 vCPUs (AMD EPYC)."]}}